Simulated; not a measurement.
{"fragment": "Ta(NH2)I2", "formula": "TaH2NI2", "face": "ε-TaN(10-11)", "about": "Part of a network of reactions for the thermal atomic layer deposition of TaN on itself. The slab was cut from the crystal at rev-vdW-DF2's lattice (a = 5.210, c = 2.913 Å), and is 9.2 Å thick, with its lowest 58% of atoms held and N outermost. In rev-vdW-DF2 it had the lowest surface energy of 12 endings with the film's own formula, of 4 low-index faces that aren't polar, each in its smallest cell. In rev-vdW-DF2's tests of this slab with Cl, CO and an adatom, a finer k-mesh than the energies' moved an energy of adsorption by up to 0.02 eV (0.7%), a wider cell (where the site was the same) by 0.006 eV (0.3%), and more held layers by 0.03 eV (1.1%), where the percentages are of those energies' mean size. Vibrations are taken on a rigid slab, so by the reduced mass the stretch of a bond to one of its N, other than H's, can be a quarter or more too low. The film is taken to be this form of the crystal, though it may grow in another, or be amorphous.", "method": "Plane-wave PAW DFT. rev-vdW-DF2 made the structures and vibrations, from starts that learned potentials proposed, and r²SCAN+rVV10, optB88-vdW and RPBE are single points on those structures. optB88-vdW is close kin to rev-vdW-DF2, so their agreement shows little, and RPBE has no dispersion, so it binds large fragments too weakly. A star marks what is adsorbed. Each fragment is alone in its cell on a clean face, where a film that grows is crowded and rough. Energies are electronic, with no zero-point energy unless they say so. The slab is Ta48N48, with its lowest 56 atoms held, in a cell of 1.12 nm² by 25 Å, with a dipole correction. Its k-mesh is 2×2 shifted for structures and 3×3 shifted for energies, which are extrapolated from a Gaussian smearing of 0.2 eV. Each energy had a search for lower electronic states. rev-vdW-DF2's also tested for a magnet, and the other methods have spin only where it found one. Free molecules and solids were relaxed in rev-vdW-DF2 too, in cells and meshes of their own, and each method has one cutoff for them and the slab. Atoms count as bonded within 1.22 times the sum of their covalent radii plus 0.1 Å, and hollows of different stacking aren't told apart. Wavenumbers are with the slab held still, so by the reduced mass the stretch of a bond to one of its atoms is too low, by up to about half where that atom is much the lighter.", "search": "The learned potential PET-MAD relaxed 112 starts, which were made by docking it at random sites. It then tried 64 changes to the lowest. Another learned potential relaxed 144 more starts. DFT relaxed 5 of the proposed structures.", "known_errors": ["Against 9 binding energies of H, O and small molecules on Ru, Rh and Ir, derived from measurements, the mean absolute error was 0.33 eV (29% of the mean size) in rev-vdW-DF2, 0.49 (43%) in r²SCAN+rVV10, 0.33 (29%) in optB88-vdW and 0.29 (25%) in RPBE. In rev-vdW-DF2, all of them were too strong. RPBE's error is mostly that of NH₃ and two alkanes, which it binds too weakly or not at all. In rev-vdW-DF2, 7 differences between them of over 0.2 eV (0.61 on average) were 25% off, and 100% had the right sign. So rev-vdW-DF2 missed our pass mark (0.2 eV and 25%, with differences under 50% off and 85% right in sign). Trends between faces are barely tested. No measured case had a halogen, a precursor or a large ligand, or was on Mo or a compound.", "In all 26 whole reactions that were checked against tabulated enthalpies (of metal halides, carbonyls and RuO₄), all four methods put the way from the gaseous precursor to the film too far uphill, by a mean 1.6 to 1.9 eV a molecule (47% to 57% of the mean size). Their spread doesn't show this error, and how it's shared among the steps is unknown.", "A random 75 early fragments were searched again, about three times as hard and from another seed. In rev-vdW-DF2 that found a state over 0.1 eV lower (3% of a mean formation energy) in 6 of them, by at most 0.8 eV. The larger ones among them had had about 50 to 65 starts on PET-MAD, where later ones have 112."], "first_starts_that_became_something_else_on_PET-MAD": {"Ta(NH2)I* + I*": 26}, "formation_energy_eV": {"reaction": "Ta(solid) + 2 HI(g) + NH3(g) → Ta(NH2)I2* + 1.5 H2(g)", "rev-vdW-DF2": -5.37, "r²SCAN+rVV10": -5.77, "optB88-vdW": -5.66, "RPBE": -4.02, "range": "1.75 eV, 34% of their mean size (0.40 eV without RPBE)", "signs": "agree"}, "in_rev-vdW-DF2": {"bonded": "Ta to 1 N and 4 Ta; I to 1 Ta; N to 1 Ta", "bonds_to_the_slab_Å": {"Ta1–N(s)": [2.15], "Ta1–Ta(s)": [2.75, 3.04, 3.19, 3.31], "I3–Ta(s)": [2.91], "N4–Ta(s)": [2.19]}, "own_bonds_Å": {"Ta1–I2": 2.78, "Ta1–I3": 2.77, "Ta1–N4": 2.19, "N4–H5": 1.03, "N4–H6": 1.03}, "bader_charge_e": -0.34, "bader_charges_e": {"Ta1": 1.2, "I2": -0.49, "I3": -0.47, "N4": -1.31, "H5": 0.37, "H6": 0.37}, "work_function_eV": {"clean": 4.28, "with_it": 4.24}, "d_band_centre_of_the_bonded_atoms_when_clean_eV": 0.9, "largest_move_of_a_slab_atom_Å": 0.19, "wavenumbers_cm-1": "31 38 38 62 79 96 131 149 170 192 359 459 627 708 826 1483 3300 3393", "poses_and_their_eV_above_it_on_the_structures_mesh": [["Ta to 1 N and 4 Ta; I to 1 Ta; N to 1 Ta", 0.0], ["Ta to 2 N and 4 Ta; I to 3 Ta; N to 2 Ta", 0.05], ["Ta to 2 N and 4 Ta; I to 1 Ta; N to 1 Ta", 0.07]], "structure_Å": "Ta1 0.00 0.00 1.29; I2 2.41 0.79 2.43; I3 -1.39 -2.19 2.27; N4 -0.61 2.07 1.67; H5 -1.58 2.15 2.00; H6 0.00 2.63 2.28; Ta(s) 0.85 0.16 -1.32; Ta(s) -2.56 0.12 -0.81; Ta(s) -0.48 -2.42 -0.49; Ta(s) -0.43 2.64 -0.44; N(s) 1.20 -1.37 0.15"}, "doubts": ["Some of these results are doubtful; see the notes after them."], "notes_on_the_results": {"doubts": ["In DFT 1 of its 5 starts didn't stay whole, and the lowest of those became Ta(NH2)I* + I*, so this minimum may be a high and short-lived one, whose energy is no guide to how strongly the face binds it."]}, "run_times": ["a search for a fragment's poses with the learned potential PET-MAD (102 atoms): 598 s on 16 vCPUs (AMD EPYC).", "relaxations with a learned potential, and not DFT (102 atoms): 21 s on one shared H100.", "rev-vdW-DF2 relaxation of a slab, 6 runs (96 to 102 atoms): 72 to 731 s each on 16 vCPUs (AMD EPYC, Intel Xeon).", "rev-vdW-DF2 single point on a slab, with a search for lower electronic states, 4 runs (96 to 102 atoms): 51 to 1,028 s each on 16 vCPUs (AMD EPYC, Intel Xeon).", "r²SCAN+rVV10 single point on a slab, with a search for lower electronic states, 2 runs (96 to 102 atoms): 398 to 514 s each on 16 vCPUs (Intel Xeon).", "optB88-vdW single point on a slab, with a search for lower electronic states, 2 runs (96 to 102 atoms): 78 to 167 s each on 16 vCPUs (AMD EPYC, Intel Xeon).", "RPBE single point on a slab, with a search for lower electronic states, 2 runs (96 to 102 atoms): 148 to 153 s each on 16 vCPUs (Intel Xeon).", "rev-vdW-DF2 force constants of an adsorbate by finite differences in the DFT code (102 atoms): 2,669 s on 16 vCPUs (Intel Xeon)."]}